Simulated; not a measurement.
{"formula": "W0.95Hf0.05Se2", "space_group": "P6_3/mmc", "property": "random alloy", "of": {"alloy": "W1-xHfxSe2", "x": 0.05}, "method": {"name": "r²SCAN+rVV10 on a special quasirandom cell of 60 atoms, at 0 K and without the entropy of mixing", "program": "The DFT code, and icet 4.0 for the arrangement", "known_error": "We have no test on such alloys, and in our tests on eight alloys of two metals, the mixing energy missed the measured or fitted one by 17 meV per atom on average, and by 48 in Cu–Au."}, "notes": ["In our tests two codes' mixing energies differed by up to 1.3 meV per atom, which here would be 0.08 eV in the interaction parameter.", "The cell holds a single Hf atom, so it shows an isolated impurity and no clusters.", "The distances are means over each shared site's 6 nearest atoms.", "The formation energy is relative to bcc W, hcp Hf and trigonal Se.", "Our list of phases has no other structure of this formula, so none was compared."], "caution": "Some of these results are doubtful; see the notes after them.", "values": {"mixing_energy_meV_per_atom": 16.8, "interaction_parameter_eV_per_shared_site": 1.058, "formation_energy_eV_per_atom": -0.634, "net_spin_moment_μB_per_atom": 0.01, "density_g_per_cm3": 9.09, "volume_Å3_per_atom": 20.79, "volume_above_vegards_law_percent": -0.5, "mean_nearest_neighbour_distances_Å": {"W–Se": 2.53, "Hf–Se": 2.62}}, "structure": {"cell": {"a": 3.322, "c": 13.055}, "sites": [[{"W": 0.95, "Hf": 0.05}, "2c", "1/3", "2/3", 0.25], ["Se", "4f", "1/3", "2/3", 0.6228]], "relaxed_in": "r²SCAN+rVV10", "starting_structure": "one between the relaxed WSe2 and HfSe2, both begun in the structure of WSe2, which is a measured one from the Crystallography Open Database"}, "ground_state": {"method": "r²SCAN+rVV10", "program": "dft", "energy_above_hull_meV_per_atom": 27}, "notes_on_the_results": {"notes": ["The cell has no gap in r²SCAN+rVV10, so HSE06 wasn't run.", "By a learned potential, WSe2 would distort in this structure and gain 1 meV per atom. Its energy and volume leave that out, while the alloy's cell was free to distort, so the mixing energy may be too low, and the departure from Vegard's law may be the distortion's.", "By a learned potential, HfSe2 would distort in this structure and gain 3 meV per atom. Its energy and volume leave that out, while the alloy's cell was free to distort, so the mixing energy may be too low, and the departure from Vegard's law may be the distortion's.", "Among measured and predicted phases the hull is of WSe2 (P6_3/mmc) and HfSe2 (P-3m1), and lies 10 meV per atom below the end members in this structure, from which the mixing energy is taken.", "The mixing energy takes the end members on the cell's own k-points, and would be 16.8 meV per atom with them on their usual meshes. In our tests on small cells of metals, the k-points left errors of up to 4 meV per atom in the mixing energy.", "Neither end member was found to have moments, and the cell was started with parallel spins on Hf. Another cell, which was started without spin, gave a mixing energy of 16.8 meV per atom, at x = 0.05. No other start was tried, so a lower state may exist.", "The structure is the supercell's average, in WSe2's symmetry, and the atoms lie up to 0.10 Å from its sites. A learned potential took the relaxation's first steps, and DFT finished it."]}, "run_times": {"this_property": ["r²SCAN+rVV10 single point, 6 runs (6 atoms): from 5 s (72 k-points) to 12 s (98 k-points, spin-polarised) on 4 vCPUs, summing to 49 s.", "r²SCAN+rVV10 single point, 5 runs: from 22 s (6 atoms, 900 k-points) to 8.4 min (60 atoms, 48 k-points, spin-polarised) on 16 vCPUs (AMD EPYC), summing to 15 min.", "r²SCAN+rVV10 single point (60 atoms, 90 k-points, spin-polarised): 4.6 min on 32 vCPUs (AMD EPYC).", "r²SCAN+rVV10 relaxation, 5 runs (6 atoms): from 3 s (98 k-points, 2 steps) to 14 s (363 k-points, 4 steps) on 4 vCPUs, summing to 49 s.", "r²SCAN+rVV10 relaxation, 3 runs (60 atoms, 18 k-points): from 97 s (3 steps) to 4.5 min (spin-polarised, 4 steps) on 16 vCPUs (AMD EPYC), summing to 10 min.", "r²SCAN+rVV10 single point with band energies, 5 runs (6 atoms): from 7 s (98 k-points, bands at 70 k-points) to 13 s (243 k-points, bands at 90 k-points) on 4 vCPUs, summing to 48 s.", "r²SCAN+rVV10+SOC single point with band energies (6 atoms, 72 k-points, bands at 9 k-points): 26 s on 4 vCPUs (Intel Xeon).", "The learned potential PET-MAD, first guess at the structure, which DFT may not use (6 atoms): 14 s on 4 vCPUs (AMD EPYC).", "The learned potential PET-OMat, relaxations of the shaken end members, with the choice of their supercell (60 atoms): 2.4 min on 4 vCPUs (AMD EPYC).", "icet and the learned potential PET-OMat, search for a special quasirandom structure, and its relaxation to start DFT from (60 atoms): 88 s on 4 vCPUs (AMD EPYC).", "r²SCAN+rVV10 relaxation, unconverged, 2 runs (60 atoms, 18 k-points, 6 steps): 3.2 min and 8.2 min (spin-polarised) on 16 vCPUs (AMD EPYC).", "Together these used 13 vCPU-hours.", "Of these, the runs added for a random alloy's supercell (methods run: r²SCAN+rVV10, a learned potential) used 13 vCPU-hours.", "A calculation may also rest on runs that weren't added for it.", "Its runs, timed or not, include those on its pure end members."]}}